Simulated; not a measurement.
{"formula": "FeNi", "space_group": "Cm", "property": "band gap", "method": {"name": "HSE06, without phonons or spin–orbit coupling", "program": "dft", "known_error": "In our tests HSE06 closed several narrow gaps, of up to 0.3 eV, and an optical one of 0.75 eV. A zero can also be false where the real crystal has a lower symmetry."}, "notes": ["The remaining notes are on the crystal's structure and ground state.", "r²SCAN puts the magnetic metals Cr, Fe and Co too low in energy beside many of their compounds, so one that has been made can seem unstable, most of all where that element is among its competing phases.", "r²SCAN can give a metal moments that are too large, or that the real one lacks, and can choose the wrong order."], "caution": "The crystal's structure or ground state is in some doubt; see the notes after the results.", "values": {"band_gap_eV": 0.0}, "structure": {"cell": {"a": 9.415, "b": 2.54, "c": 5.909, "beta": 106.93}, "sites": [["Fe", "2a", 0, 0, 0], ["Fe", "2a", 0.0505, 0, 0.5875], ["Fe", "2a", 0.3688, 0, 0.2666], ["Ni", "2a", 0.3337, 0, 0.6665], ["Ni", "2a", 0.6601, 0, 0.3279], ["Ni", "2a", 0.7146, 0, 0.9265]], "relaxed_in": "r²SCAN", "starting_structure": "a calculated one from the Alexandria database"}, "ground_state": {"method": "r²SCAN", "program": "dft", "energy_above_hull_meV_per_atom": 76, "band_gap_eV": 0.0, "magnetic_order": "ferromagnetic"}, "notes_on_the_results": {"notes": ["Neither spin has a gap at the Fermi level in HSE06.", "The remaining notes are on the crystal's structure and ground state.", "The crystal lies 76 meV per atom above another structure of this formula, a measured one (COD 9010017) in space group P4/mmm."]}, "run_times": {"this_property": ["HSE06 single point with band energies (6 atoms, 240 k-points, bands at 10 k-points, spin-polarised): 2.3 min on 16 vCPUs (Intel Xeon).", "HSE06 single point (6 atoms, 240 k-points, spin-polarised): 93 s on 16 vCPUs (Intel Xeon).", "Together these used 61 vCPU-minutes."]}}